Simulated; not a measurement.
{"formula": "CsY(CO3)2", "space_group": "C2/c", "property": "refractive index and optical absorption", "method": {"name": "r²SCAN by independent particles, moved to HSE06's gap, without excitons, local fields, phonons or spin–orbit coupling", "program": "dft", "known_error": "In our tests on 54 crystals with direct gaps over 1.2 eV, it missed the refractive index measured below the gap by 3% on average, while Abbe numbers were about a quarter too high, and absorption near the edge was often only half the measured."}, "notes": ["The onsets share the error of HSE06's gap. In our tests on 19 crystals other than halides to which it gave over 6 eV, HSE06 missed the measured gap, mostly an edge of absorption, by 0.65 eV on average, and was usually too narrow.", "Coordinates of k are in the reciprocal axes of the conventional cell.", "The remaining notes are on the crystal's structure and ground state.", "The gap in r²SCAN is typically 20 to 30% too narrow, by our tests."], "caution": "The crystal's structure or ground state is in some doubt; see the notes after the results.", "structure": {"cell": {"a": 9.031, "b": 9.225, "c": 7.325, "beta": 111.06}, "sites": [["Cs", "4e", 0, 0.0959, 0.25], ["Y", "4e", 0, 0.5939, 0.25], ["C", "8f", 0.2186, 0.3713, 0.2352], ["O", "8f", 0.0825, 0.378, 0.0902], ["O", "8f", 0.1767, 0.2227, 0.7566], ["O", "8f", 0.2389, 0.4657, 0.3708]], "relaxed_in": "r²SCAN", "starting_structure": "a calculated one from the Alexandria database"}, "values": {"refractive_index_at_long_wavelengths": 1.67, "electronic_permittivity": 2.78, "refractive_index_at_589_nm": 1.68, "refractive_index_at_589_nm_by_polarisation": {"at 19° from c": 1.63, "along b": 1.69, "at 40° from a": 1.73}, "birefringence_at_long_wavelengths": 0.094, "birefringence_at_589_nm": 0.098, "abbe_number": 60, "onset_of_direct_absorption_at_1_per_μm_eV": 6.71, "onset_above_band_gap_eV": 0.57, "onset_of_direct_absorption_at_10_per_μm_eV": 7.53, "direct_absorption_at_589_nm_per_μm": 0, "efficiency_of_an_ideal_solar_cell_0.5_μm_thick_by_direct_absorption_percent": 0.0}, "ground_state": {"method": "r²SCAN", "program": "dft", "energy_above_hull_meV_per_atom": 12, "magnetic_order": "none"}, "notes_on_the_results": {"notes": ["Every transition is moved up by 1.29 eV, which makes the least direct gap 6.15 eV, as in HSE06. That is also its band gap.", "The transition across r²SCAN's least direct gap, at the zone-boundary point k = (0, 1, 0), is forbidden or nearly so: its Kane energy 2|p|²/m is under 0.01 eV. The first transition at that point whose mean Kane energy is 1 eV or more lies 1.30 eV higher.", "Direct absorption that is under 1 per μm, but can still matter in a thick piece, begins at the least direct gap of 6.15 eV.", "Some polarisation reaches 1 per μm at 6.49 eV, and at 6.96 eV all of them do, a spread of 0.47 eV. The first polarisation lies at 42° from c and the last at 14° from c, 56° apart.", "Up to 13 eV, the mean ε₂, smoothed by 0.1 eV, has peaks of 3.5 at 8.9 eV, 2.1 at 10.7 eV and 2.1 at 12.0 eV.", "The remaining notes are on the crystal's structure and ground state.", "The crystal lies 12 meV per atom above another structure of this formula, one built by analogy with a form of CsGdC₂O₆, in space group P-1."]}, "run_times": {"this_property": ["HSE06 single point with band energies (20 atoms, 18 k-points, bands at 4 k-points): 10 s on 16 vCPUs (AMD EPYC).", "r²SCAN single point with independent-particle optics (20 atoms, 60 k-points, 30-point k-mesh for the optics, 135 bands, k·p interpolation between the k-points): 60 s on 4 vCPUs (AMD EPYC).", "r²SCAN single point with independent-particle optics (20 atoms, 60 k-points, 1 k-point for the optics, 49 empty bands): 24 s on 4 vCPUs (AMD EPYC).", "Together these used 8.3 vCPU-minutes."]}}